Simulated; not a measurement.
{"formula": "SrCaGeS4", "space_group": "P2_1/m", "property": "elastic stiffness", "method": {"name": "r²SCAN, from the stresses under small strains with the atoms relaxed, at 0 K", "program": "dft", "known_error": "In our tests of r²SCAN on semiconductors and insulators without moments, the bulk modulus was typically 6% from the measured one (167 crystals), and the shear modulus 4%, mostly too high (57)."}, "notes": ["The remaining notes are on the crystal's structure and ground state.", "The gap in r²SCAN is typically 20 to 30% too narrow, by our tests."], "caution": "Some of these results are doubtful; see the notes after them.", "values": {"bulk_modulus_GPa": null, "shear_modulus_GPa": null, "young_modulus_GPa": null, "poisson_ratio": null, "elastically_stable": null, "elastic_constants_GPa": null, "density_g_per_cm3": 3.21}, "structure": {"cell": {"a": 6.623, "b": 6.696, "c": 8.032, "beta": 107.45}, "sites": [["Sr", "2e", 0.2447, 0.25, 0.4373], ["Ca", "2e", 0.2737, 0.25, 0.9451], ["Ge", "2e", 0.7328, 0.25, 0.8132], ["S", "2e", 0.9242, 0.25, 0.6311], ["S", "2e", 0.9263, 0.25, 0.0863], ["S", "4f", 0.4924, 0.0026, 0.2426]], "relaxed_in": "r²SCAN", "starting_structure": "a calculated one from the Alexandria database"}, "ground_state": {"method": "r²SCAN", "program": "dft", "energy_above_hull_meV_per_atom": 26, "magnetic_order": "none"}, "notes_on_the_results": {"notes": ["A strain of about 1% moves atoms by up to 0.17 Å, too far for the stresses to be taken as linear in it, so there are no reliable elastic constants. The crystal is very soft along that motion, or unstable. Atoms of the site Ca move furthest, one of them roughly along b, under the strain ε₅ = −1.5%, ε₆ = +1.5% (x along a and y in the plane of a and b).", "A linear fit to the stresses all the same gives, in GPa, C₁₁ = 79.9, C₁₂ = 17.6, C₁₃ = 26.1, C₂₂ = 51.9, C₂₃ = 18.1, C₃₃ = 86.7, C₄₄ = 11.2, C₅₅ = 30.7, C₆₆ = −10.1, C₁₅ = −9.9, C₂₅ = 2.6, C₃₅ = 4.7, C₄₆ = 3.0 (atoms relaxed under strains of about 1%, x along a and y in the plane of a and b). By those the crystal would be mechanically unstable, but such a fit can't show that it is. These numbers may be far off, and don't count as results."]}, "run_times": {"this_property": ["r²SCAN relaxation in a fixed cell for the elastic constants, 8 runs (14 atoms, 60 k-points): from 11 s (5 steps) to 28 s (7 steps) on 16 vCPUs (AMD EPYC), summing to 2.5 min."]}}